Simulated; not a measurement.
{"formula": "Nb12O29", "space_group": "C2/m", "property": "lattice thermal conductivity", "of": {"temperature_K": 300}, "method": {"name": "harmonic phonons by finite displacements in r²SCAN", "program": "Our DFT code for the forces and phonopy 4.13 for the interpolation, with our own scripts for the force constants and sums", "known_error": "In our tests of r²SCAN, 11 of 136 crystals with a measured structure had an imaginary mode, and in 7 crystals whose lowest mode was at 20i to 73i cm⁻¹, VASP's lay within 9 cm⁻¹ of it."}, "notes": ["The electrons are smeared by 0.15 eV, which weakens any anomaly that comes from the Fermi surface.", "The k-points can move a metal's low modes far: in our tests a denser mesh raised one by half in one metal, and made a large imaginary one real in another.", "The spectrum is that of this magnetic state, and weak moments that the real metal lacks could hide an instability.", "Wavevectors q are in the reciprocal axes of the conventional cell.", "The remaining notes are on the crystal's structure and ground state.", "Without a U, r²SCAN can turn an insulating oxide or halide with moments into a metal.", "r²SCAN can give a metal moments that are too large, or that the real one lacks, and can choose the wrong order."], "caution": "Some of these results are doubtful; see the notes after them.", "structure": {"cell": {"a": 20.845, "b": 3.812, "c": 15.786, "beta": 113.1}, "sites": [["Nb", "4i", 0.0386, 0, 0.1305], ["Nb", "4i", 0.0669, 0, 0.6016], ["Nb", "4i", 0.1191, 0, 0.4032], ["Nb", "4i", 0.1447, 0, 0.871], ["Nb", "4i", 0.2228, 0, 0.1324], ["Nb", "4i", 0.3011, 0, 0.4002], ["O", "2a", 0, 0, 0], ["O", "4i", 0.031, 0, 0.4385], ["O", "4i", 0.0567, 0, 0.8672], ["O", "4i", 0.0771, 0, 0.2831], ["O", "4i", 0.0992, 0, 0.7235], ["O", "4i", 0.1377, 0, 0.1385], ["O", "4i", 0.1659, 0, 0.5729], ["O", "4i", 0.1895, 0, 0.0013], ["O", "4i", 0.2184, 0, 0.4163], ["O", "4i", 0.249, 0, 0.8586], ["O", "4i", 0.2704, 0, 0.2776], ["O", "4i", 0.3336, 0, 0.1396], ["O", "4i", 0.3664, 0, 0.5563], ["O", "4i", 0.4131, 0, 0.413], ["O", "4i", 0.4547, 0, 0.8508]], "relaxed_in": "r²SCAN", "starting_structure": "a calculated one from the Materials Project"}, "values": {"conductivity_W_per_m_K": null}, "ground_state": {"method": "r²SCAN", "program": "our DFT code", "energy_above_hull_meV_per_atom": 0, "magnetic_order": "ferromagnetic", "kind_of_order_is_decided_in_this_method": false}, "notes_on_the_results": {"notes": ["No conductivity was calculated, since the Boltzmann equation needs every phonon to be real.", "The imaginary modes weren't calculated again with more k-points, although too few can make one where the bands are steep.", "There are imaginary modes at 4 of the 6 wavevectors that were calculated. The lowest calculated mode is 70i cm⁻¹ at q = (0, 0, 1/2). It has 91% of its kinetic energy on Nb, and moves the atoms mostly along b. Nb moves furthest. So in r²SCAN the crystal would distort at 0 K, but that functional can invent such a mode in a magnetic metal. In our test it gave a stable ferromagnet (hcp Co) a mode of about 250i cm⁻¹ in two codes, where PBEsol has a real one at 266 cm⁻¹.", "The remaining notes are on the crystal's structure and ground state.", "The magnetic order is undecided, since the lowest states are too close to rank with confidence.", "The ground state's Fermi level lies about 0.7 eV above a gap of about 2.2 eV, with 2 electrons between them for every 41 atoms."]}, "run_times": {"this_property": ["Our DFT code, r²SCAN single point, 337 runs (spin-polarised): from 80 s (41 atoms, 96 k-points) to 13 min (82 atoms, 48 k-points) on 16 vCPUs (AMD EPYC), summing to 35 h.", "phonopy, phonon spectrum and thermal properties from given force constants (41 atoms): 7 s on 4 vCPUs (AMD EPYC).", "phonopy, phonon density of states from given force constants (41 atoms): 3 s on 4 vCPUs (AMD EPYC).", "Together these used 562 vCPU-hours."]}}